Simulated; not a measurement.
{"formula": "MoAlP", "space_group": "I4mm", "property": "band gap", "method": {"name": "HSE06, without phonons or spin–orbit coupling", "program": "dft", "known_error": "In our tests HSE06 closed several narrow gaps, of up to 0.3 eV, and an optical one of 0.75 eV. A zero can also be false where the real crystal has a lower symmetry."}, "values": {"band_gap_eV": 0.0}, "structure": {"cell": {"a": 3.181, "c": 8.21}, "sites": [["Mo", "2a", 0, 0, 0], ["Al", "2a", 0, 0, 0.3162], ["P", "2a", 0, 0, 0.6384]], "relaxed_in": "r²SCAN", "starting_structure": "a calculated one from the Alexandria database"}, "ground_state": {"method": "r²SCAN", "program": "dft", "energy_above_hull_meV_per_atom": 84, "band_gap_eV": 0.0, "magnetic_order": "none"}, "notes_on_the_results": {"notes": ["The valence and conduction bands overlap, by at least 0.43 eV."]}, "run_times": {"this_property": ["HSE06 single point with band energies (3 atoms, 432 k-points, bands at 1 k-point): 6 s on 16 vCPUs (AMD EPYC)."]}}